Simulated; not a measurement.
{"formula": "BaCu2Sn2", "space_group": "I4/mmm", "property": "electric field gradients and quadrupole couplings", "method": {"name": "r²SCAN", "program": "dft", "known_error": "In our tests on 74 crystals, 83 quadrupole couplings of various elements lay typically 10% from the measured ones, and within 25% four times in five, though small ones can be far off."}, "notes": ["The gradients are for atoms at rest. Vzz is the tensor's principal value of largest size. A coupling is the size of eQVzz/h, for the isotope's tabulated quadrupole moment Q (Stone, IAEA, INDC(NDS)-0833, 2021).", "Spin–orbit coupling is left out, which can move the gradients at and beside Sn. In our tests it moved some heavy elements' by next to nothing, and Bi's in Bi₂Se₃ by over half."], "caution": "Some of these results are doubtful; see the notes after them.", "values": {"sites": {"Ba": {"Vzz_1e21_V_per_m2": 0.53, "asymmetry": 0.0, "isotope": "137Ba", "quadrupole_coupling_size_MHz": 3.02, "highest_NQR_line_MHz": 1.51}, "Cu": {"Vzz_1e21_V_per_m2": -0.71, "asymmetry": 0.0, "Vzz_axis": "along c", "isotope": "63Cu", "quadrupole_coupling_size_MHz": 3.79, "highest_NQR_line_MHz": 1.9}, "Sn": {"Vzz_1e21_V_per_m2": 13.4, "asymmetry": 0.0}}}, "structure": {"cell": {"a": 4.646, "c": 11.079}, "sites": [["Ba", "2a", 0, 0, 0], ["Cu", "4d", 0, 0.5, 0.25], ["Sn", "4e", 0, 0, 0.3628]], "relaxed_in": "r²SCAN", "starting_structure": "a calculated one from the Open Quantum Materials Database"}, "ground_state": {"method": "r²SCAN", "program": "dft", "energy_above_hull_meV_per_atom": 56, "magnetic_order": "none"}, "notes_on_the_results": {"notes": ["At Cu, a coarser mesh of k-points changes the gradient by 7%.", "By Löwdin's projections, Cu's d orbitals hold 9.75 electrons, and dxy + dx²−y² − (dxz + dyz)/2 − dz² is 0.00, with z along the axis of Vzz. These counts move charge from anions to cations, so they compare only between sites with like neighbours, and to about 0.03 electron. A positive imbalance makes Vzz more positive, but uneven p orbitals, which aren't counted, often outweigh it.", "At Ba and Sn, a coarser mesh of k-points may change the gradient by up to a quarter, or by 0.04 × 10²¹ V/m² where it is small.", "The remaining notes are on the crystal's structure and ground state.", "Another structure of this formula, one built by analogy with a form of SrCu₂Sn₂, in space group C2/m, lies 20 meV per atom below the crystal."]}, "run_times": {"this_property": ["r²SCAN single point with electric field gradients (5 atoms, 3,888 k-points): 12 s on 16 vCPUs (AMD EPYC).", "r²SCAN single point with electric field gradients (5 atoms, 1,600 k-points): 18 s on 4 vCPUs (AMD EPYC).", "r²SCAN single point (5 atoms, 864 k-points): 19 s on 4 vCPUs (AMD EPYC).", "Together these used 5.7 vCPU-minutes."]}}